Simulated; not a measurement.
{"formula": "NiAl", "space_group": "Pm-3m", "property": "the elastic constants, and the bulk, shear and Young's moduli", "method": {"name": "small strains, starting from the crystal as relaxed in revPBE", "program": "our DFT code", "run_in": "revPBE", "as_run": ["Our DFT code strained the relaxed crystal, in revPBE."], "in_general": "The cell is strained slightly along each independent direction, its atoms are relaxed, and the elastic constants are read from the stresses, in the ground state's own method and magnetic order. The moduli are Hill's means for a dense polycrystal at 0 K. They say how a perfect crystal gives at first, and nothing of when it yields or breaks. Our DFT code, VASP or ABINIT gives the forces and stresses, and our own scripts fit the constants to them. Outside our DFT code they also relax the atoms, and they correct VASP's stress for its cutoff."}, "notes": ["Our DFT code strained the relaxed crystal, in revPBE."], "caution": "Some of these results are doubtful; see the notes after them.", "structure": {"cell": {"a": 2.91}, "sites": [["Ni", "1a", 0, 0, 0], ["Al", "1b", 0.5, 0.5, 0.5]], "relaxed_in": "revPBE", "starting_structure": "a measured one from the Crystallography Open Database"}, "values": {"bulk_modulus_in_GPa": 153, "shear_modulus_in_GPa": 70, "Young's_modulus_in_GPa": 182}, "notes_on_the_results": {"notes": ["Elastic constants in GPa (atoms relaxed under strains of about 2%): C₁₁ = 199, C₁₂ = 131, C₄₄ = 113.", "A polycrystal, by Hill's mean: bulk modulus 153 GPa, shear modulus 70.0 GPa, Young's modulus 182 GPa, Poisson's ratio 0.30. The crystal is so anisotropic that the mean is only a rough guide, since Reuss's and Voigt's bounds put the shear modulus between 58.6 and 81.4 GPa."]}, "run_times": {"this_calculation": ["Our DFT code, revPBE relaxation in a fixed cell for the elastic constants, 2 runs (2 atoms, 28×28×28 k-mesh, 1 step): 4 s each on 16 vCPUs (AMD EPYC)."]}}